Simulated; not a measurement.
{"formula": "LiPbP3O9", "space_group": "P-1", "property": "band gap", "method": {"name": "HSE06, without phonons or spin–orbit coupling, but for the values that name the coupling", "program": "dft", "known_error": "In our tests on 56 compounds of Tl, Pb or Bi, HSE06 without spin–orbit coupling missed the measured gap by 0.5 eV on average, and was usually too wide."}, "notes": ["HSE06's band edges were sought on its k-mesh, at points where the ground state's bands lie at or near their edges, and where its own levels pointed to a narrower gap. So a place that symmetry doesn't fix is usually taken from those bands, and is only rough.", "The change that spin–orbit coupling makes to the gap is from HSE06 made self-consistent with it.", "In our tests on 16 gaps under 4 eV, HSE06 with the coupling was 0.2 eV narrower than measured on average, and it can be 1 eV narrower in an ionic crystal.", "Coordinates of k are in the reciprocal axes of the conventional cell."], "values": {"band_gap_eV": 6.11, "gap_type": "indirect", "valence_top_at": "near k = (0.45, 0.45, 0.31)", "conduction_bottom_at": "zone-boundary point k = (0, 0, 0.5)", "least_direct_gap_eV": 6.35, "least_direct_gap_at": "near k = (0.15, 0.43, 0.53)", "band_gap_with_spin_orbit_eV": 5.63, "least_direct_gap_with_spin_orbit_eV": 5.77}, "structure": {"cell": {"a": 6.793, "b": 7.267, "c": 7.432, "alpha": 83.64, "beta": 79.53, "gamma": 82.07}, "sites": [["Li", "2i", 0.04, 0.1739, 0.1724], ["Pb", "2i", 0.4754, 0.7699, 0.8476], ["P", "2i", 0.0857, 0.6132, 0.2163], ["P", "2i", 0.2664, 0.842, 0.4395], ["P", "2i", 0.3489, 0.2808, 0.7719], ["O", "2i", 0.1262, 0.7464, 0.0491], ["O", "2i", 0.1415, 0.4098, 0.2027], ["O", "2i", 0.1494, 0.3517, 0.6924], ["O", "2i", 0.18, 0.6675, 0.3829], ["O", "2i", 0.2047, 0.8498, 0.6417], ["O", "2i", 0.233, 0.0095, 0.3103], ["O", "2i", 0.3243, 0.1138, 0.908], ["O", "2i", 0.4332, 0.4334, 0.8417], ["O", "2i", 0.4922, 0.2255, 0.5839]], "relaxed_in": "r²SCAN", "starting_structure": "a measured one from the Crystallography Open Database"}, "ground_state": {"method": "r²SCAN", "program": "dft", "energy_above_hull_meV_per_atom": 1, "band_gap_eV": 5.24, "band_gap_with_spin_orbit_eV": 4.76, "magnetic_order": "none"}, "run_times": {"this_property": ["HSE06 single point with band energies, 2 runs (28 atoms): 26 s (12 k-points, bands at 5 k-points) and 31 s (16 k-points, bands at 2 k-points) on 16 vCPUs (AMD EPYC).", "HSE06+SOC single point with band energies (28 atoms, 12 k-points, bands at 5 k-points): 2.0 min on 32 vCPUs (AMD EPYC).", "Together these used 79 vCPU-minutes."]}}